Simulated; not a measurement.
{"formula": "NbPSe", "space_group": "Immm", "property": "electric field gradients and quadrupole couplings", "method": {"name": "r²SCAN", "program": "dft", "known_error": "In our tests on 74 crystals, 83 quadrupole couplings of various elements lay typically 10% from the measured ones, and within 25% four times in five, though small ones can be far off."}, "notes": ["The gradients are for atoms at rest. Vzz is the tensor's principal value of largest size. A coupling is the size of eQVzz/h, for the isotope's tabulated quadrupole moment Q (Stone, IAEA, INDC(NDS)-0833, 2021)."], "caution": "Some of these results are doubtful; see the notes after them.", "structure": {"cell": {"a": 3.515, "b": 4.834, "c": 12.423}, "sites": [["Nb", "4i", 0, 0, 0.3841], ["P", "4g", 0, 0.237, 0], ["Se", "4j", 0.5, 0, 0.2131]], "relaxed_in": "r²SCAN", "starting_structure": "a measured one from the Crystallography Open Database"}, "values": {"sites": {"Nb": {"Vzz_1e21_V_per_m2": -7.21, "asymmetry": 0.37, "Vzz_axis": "along c (towards a neighbouring Nb)", "isotope": "93Nb", "quadrupole_coupling_size_MHz": 55.8, "highest_NQR_line_MHz": 9.2}, "P": {"Vzz_1e21_V_per_m2": 8.06, "asymmetry": 0.02}, "Se": {"Vzz_1e21_V_per_m2": -10.4, "asymmetry": 0.31}}}, "ground_state": {"method": "r²SCAN", "program": "dft", "energy_above_hull_meV_per_atom": 57, "magnetic_order": "none"}, "notes_on_the_results": {"notes": ["By Löwdin's projections, Nb's d orbitals hold 4.18 electrons, and dxy + dx²−y² − (dxz + dyz)/2 − dz² is −0.23, with z along the axis of Vzz. These counts move charge from anions to cations, so they compare only between sites with like neighbours, and to about 0.03 electron. A positive imbalance makes Vzz more positive, but uneven p orbitals, which aren't counted, often outweigh it.", "At P and Se, a coarser mesh of k-points may change the gradient by up to a quarter, or by 0.04 × 10²¹ V/m² where it is small."]}, "run_times": {"this_property": ["r²SCAN single point with electric field gradients, 2 runs (6 atoms): 5 s (1,875 k-points) and 11 s (3,840 k-points) on 16 vCPUs (AMD EPYC).", "r²SCAN single point (6 atoms, 800 k-points): 18 s on 4 vCPUs (AMD EPYC).", "Together these used 5.5 vCPU-minutes."]}}